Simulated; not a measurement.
{"material": "A free film of antipolar orthorhombic (Pbca) HfO2 with (010) faces, 6 layers of cations thick, at -3% biaxial strain, bare", "series": ["A free film of antipolar orthorhombic (Pbca) HfO2 with (010) faces, 6 layers of cations thick, bare. What changes is the strain.", "A free film of HfO2 with faces that come from the fluorite cube's {100}, 6 layers of cations thick, at -3% biaxial strain, bare. What changes is the phase and its face.", "A free film of a compound in the phase antipolar orthorhombic (Pbca) with (010) faces, 6 layers of cations thick, at -3% biaxial strain, bare. What changes is the compound."], "method": "Plane-wave PAW DFT in VASP 6.6.1, with static nuclei and a 600 eV cutoff, on a neutral periodic film of Hf24O48 with 14 Å of vacuum and a dipole correction. It was cut from the crystal's r²SCAN+rVV10 structure (indexed on a cell of 9.976, 5.215 and 5.042 Å at 90.0°, 90.0° and 90.0°), with a face of 4.890 × 9.677 Å at 90.0°. Energies are on a 2×1 k-mesh that is shifted off Γ. Levels are on a 2×2 one with Γ, which can miss a band's edge, and so are HSE06's energies, as differences from r²SCAN+rVV10's. One-shot HSE06 is HSE06's energy and levels on r²SCAN+rVV10's orbitals, without self-consistency. There is no vibrational energy, substrate or electrode. The learned potential PET-MAD, with an electrostatic term of ours, relaxed 1233 arrangements of a face on 4 cuts of the crystal, with the inside held, and then 66 whole films. It also relaxed 16 starts made from the forms that like films take at another thickness or strain, in a smaller cell or in a like compound. This film comes from such a start. With steps from PET-MAD, r²SCAN+rVV10 relaxed 5 structures, and this is the lowest that keeps the phase. The others ended +0.05, +0.07, +0.10 and +0.12 eV from it. No larger cell was searched, and no other phase unless this film or a like one fell into it. Every atom was free, with no symmetry. The other functionals' values are single points on that structure and on its crystal's. By our own marks, a film keeps its phase if at most a twentieth of its middle layers' bonds break, as few are new, and as vectors they lie within 0.35 Å of the crystal's on average. A bond that moves by over 1.2 Å counts as broken.", "known_errors": ["r²SCAN+rVV10's bare surface energies, as means over Wulff shapes, against 17 measured on oxides, nearly all by calorimetry on powders: 28% off on average (our mark is 25%), and 7 are too large in size; the changes between them are 79% off (mark 50%), and 37 of 49 go the right way. This missed our marks. The measurements disagree too: monoclinic ZrO2 has 3.45 J/m² by its heat of solution (Radha et al., 2009), and 1.93 by that of adsorbing water (Drazin and Castro, 2015).", "r²SCAN+rVV10's shifts of the outer atoms, against 18 from diffraction on TiO2, Al2O3, MgO and ZnO: 64% off on average (our mark is 40%), and 12 are too large in size; 16 of 18 have the right sign. This missed our marks.", "The crystals' ionisation energies in HSE06, one-shot or self-consistent, against 9 from photoemission on oxides and GaN: 7% off on average (our mark is 10%), and 3 are too large in size; the changes between them are 71% off (mark 50%), and 24 of 27 go the right way. This missed our marks.", "A search with twice the effort, from another seed, found a lower form, by over 0.02 J/m², in 0 of 40 bare films that keep their phase. The largest gain was 0.00 J/m², or 0% of their mean surface energy.", "The records give the forms so found, but a film with no such start may have missed as much.", "In PBEsol, Quantum ESPRESSO's energies for each area differ from VASP's by 1.1% on average, in 82 of our bare films.", "On average over the 348 of our bare HfO2 films that had both, one-shot HSE06 differs from self-consistent HSE06 by 0.3% in the energy for each area, +0.05 eV (+0.6%) in the ionisation energy and +0.13 eV (+2.5%) in the gap.", "Another code, our DFT code, with its own PAW files, puts the polar, antipolar and tetragonal crystals' r²SCAN+rVV10 energies over the monoclinic's within 2.1 meV per cation of VASP's, and within 3.5%."], "thickness_at_the_crystal's_density_nm": 1.6, "r²SCAN+rVV10_phase": "Of the 84 bonds that its middle has as cut, it has broken 2, and it has made 2 new. As vectors they lie 0.16 Å from the crystal's. The coordination there is 6.7. So it keeps its phase.", "energies": {"about": "The film's energy over that of its crystal under the same strain, for the area of its two faces, so it's their mean.", "surface_energy_J_per_m2": {"r²SCAN+rVV10": 2.331, "r²SCAN": 2.028, "PBEsol": 1.934, "LDA": 2.23, "one-shot HSE06": 1.854, "spread_as_percent_of_the_main_value": 20}, "the_compound's_usual_phase": "monoclinic (P2₁/c)", "the_film's_energy_over_that_phase's_crystal_meV_per_cation": {"r²SCAN+rVV10": 676.1, "r²SCAN": 636.9, "PBEsol": 593.6, "LDA": 615.5, "one-shot HSE06": 603.4}, "its_own_crystal's_part_of_that_meV_per_cation": {"r²SCAN+rVV10": 102.4, "r²SCAN": 137.8, "PBEsol": 117.6, "LDA": 66.5, "one-shot HSE06": 147.0}}, "r²SCAN+rVV10_stress": {"about": "The film's stress beyond its crystal's, as the mean of its two faces. It's positive where a face would shrink, and x is along the cell's first axis.", "surface_stress_N_per_m": {"xx": 1.59, "yy": 1.06, "xy": 5.04}, "the_crystal's_own_GPa": {"xx": -13.15, "yy": -12.05, "xy": -0.01}}, "levels_eV": {"the_top's_vacuum_over_the_bottom's": {"r²SCAN+rVV10": 0.0, "r²SCAN": 0.0, "PBEsol": 0.0, "LDA": 0.0}, "about_the_edges": "Against the vacuum beside each face. The film's own edges are its last filled and first empty levels, wherever in the film they lie. The crystal's edges are those of the bulk, placed by the mean potential at the middle layers' cations, so they leave out surface states and confinement.", "the_film's_own_edges": {"r²SCAN+rVV10": {"top": {"ionisation_energy": 7.98, "electron_affinity": 3.55}, "bottom": {"ionisation_energy": 7.98, "electron_affinity": 3.54}, "gap": 4.43}, "one-shot HSE06": {"top": {"ionisation_energy": 8.75, "electron_affinity": 3.1}, "bottom": {"ionisation_energy": 8.74, "electron_affinity": 3.1}, "gap": 5.65}}, "the_crystal's_edges": {"r²SCAN+rVV10": {"top": {"ionisation_energy": 8.26, "electron_affinity": 3.47}, "bottom": {"ionisation_energy": 8.26, "electron_affinity": 3.47}, "gap": 4.79}, "one-shot HSE06": {"top": {"ionisation_energy": 9.02, "electron_affinity": 2.99}, "bottom": {"ionisation_energy": 9.01, "electron_affinity": 2.99}, "gap": 6.02}}}, "r²SCAN+rVV10_structure": {"about": "Coordinations are Hoppe's effective ones, with their weighted bond lengths. An anion's charge is Bader's, with its hydrogens'. A face's anions are those down to 1.2 Å under its outer layer of cations.", "space_group_within_0.05_A": "Pc", "its_cut_leaves_two_like_faces": true, "the_crystal": {"coordination": 6.9, "bond_A": 2.114, "bader_charge_e": 2.65, "anions": ["8 O on 3 cations at 2.09 Å, -1.32 e", "8 O on 4 cations at 2.15 Å, -1.32 e"]}, "layers_of_cations_from_the_top": {"coordination": [5.0, 6.5, 6.7, 6.7, 6.5, 5.0], "bond_A": [2.028, 2.102, 2.115, 2.115, 2.102, 2.028], "bader_charge_e": [2.56, 2.64, 2.64, 2.64, 2.64, 2.56]}, "spacings_between_them_A": [2.714, 2.679, 2.658, 2.679, 2.714], "their_changes_from_the_crystal's_percent": [1.8, 0.5, -0.3, 0.5, 1.8], "each_face's_anions_and_any_foreign_ones_inside": {"top": ["4 O on 2 cations at 1.99 Å, -1.26 e", "2 O on 3 cations at 2.03 Å, -1.28 e", "2 O on 4 cations at 2.19 Å, -1.33 e"], "bottom": ["4 O on 2 cations at 1.99 Å, -1.26 e", "2 O on 3 cations at 2.03 Å, -1.28 e", "2 O on 4 cations at 2.19 Å, -1.33 e"]}, "cell_A": [[4.89, 0.0, 0.0], [0.0, 9.677, 0.0], [0.0, 0.0, 29.6]], "fractional_positions": {"O": "0.5072 0.4969 0.7642; 0.5055 0.0012 0.7639; 0.9551 0.2549 0.7555; 0.9444 0.7600 0.7554; 0.3958 0.7197 0.7022; 0.4075 0.2205 0.7001; 0.9999 0.4848 0.6902; 0.0013 0.9832 0.6891; 0.4977 0.4807 0.6753; 0.5005 0.9801 0.6751; 0.8876 0.2151 0.6586; 0.8617 0.7096 0.6578; 0.3217 0.8014 0.6155; 0.3761 0.2940 0.6123; 0.0078 0.5230 0.5942; 0.0112 0.0120 0.5918; 0.5102 0.0375 0.5891; 0.5082 0.5337 0.5870; 0.8742 0.2931 0.5673; 0.7180 0.8034 0.5630; 0.1916 0.6993 0.5255; 0.3721 0.2068 0.5229; 0.0188 0.9737 0.5032; 0.5200 0.4730 0.5015; 0.0200 0.4730 0.4985; 0.5188 0.9737 0.4968; 0.8721 0.2068 0.4771; 0.6916 0.6993 0.4745; 0.2180 0.8034 0.4370; 0.3742 0.2931 0.4327; 0.0081 0.5337 0.4130; 0.0102 0.0375 0.4109; 0.5112 0.0120 0.4082; 0.5078 0.5230 0.4058; 0.8760 0.2940 0.3877; 0.8217 0.8014 0.3845; 0.3616 0.7095 0.3422; 0.3875 0.2150 0.3414; 0.0004 0.9800 0.3249; 0.9976 0.4807 0.3247; 0.5012 0.9832 0.3109; 0.4998 0.4848 0.3098; 0.9074 0.2205 0.2999; 0.8957 0.7196 0.2978; 0.4443 0.7600 0.2446; 0.4550 0.2549 0.2445; 0.0054 0.0012 0.2361; 0.0071 0.4969 0.2358", "Hf": "0.2459 0.8812 0.7317; 0.2496 0.3784 0.7311; 0.7283 0.6176 0.7231; 0.7332 0.1169 0.7224; 0.2459 0.6185 0.6423; 0.2498 0.1162 0.6409; 0.7471 0.3867 0.6296; 0.7389 0.8842 0.6288; 0.2616 0.3868 0.5515; 0.2857 0.8856 0.5508; 0.7634 0.1146 0.5389; 0.7760 0.6139 0.5384; 0.2759 0.6139 0.4616; 0.2634 0.1146 0.4611; 0.7857 0.8856 0.4492; 0.7616 0.3868 0.4485; 0.2388 0.8842 0.3712; 0.2470 0.3867 0.3704; 0.7497 0.1162 0.3591; 0.7458 0.6185 0.3577; 0.2331 0.1169 0.2776; 0.2282 0.6175 0.2769; 0.7494 0.3784 0.2689; 0.7458 0.8812 0.2683"}}, "run_times": ["a crystal's r²SCAN+rVV10 relaxation in VASP, with steps from PET-MAD, 4 runs (12 to 24 atoms): 415 to 807 s each on 16 vCPUs (AMD EPYC, Intel Xeon).", "a search of the faces with the learned potential PET-MAD, 5 runs (72 atoms): 221 to 507 s each on 16 vCPUs (AMD EPYC, Intel Xeon).", "a film's r²SCAN+rVV10 relaxation in VASP, with steps from PET-MAD, 5 runs (72 atoms): 576 to 736 s each on 16 vCPUs (AMD EPYC, Intel Xeon).", "relaxations with the learned potential PET-MAD, 3 runs (72 atoms): 41 to 90 s each on 8 vCPUs (AMD EPYC, Intel Xeon).", "a film's single points in VASP, in r²SCAN+rVV10, r²SCAN, PBEsol and the LDA, with Bader's charges by critic2 (72 atoms): 1,393 s on 16 vCPUs (AMD EPYC).", "a film's one-shot HSE06 single point in VASP, after one in r²SCAN+rVV10 (72 atoms): 1,019 s on 32 vCPUs (Intel Xeon).", "a crystal's single points in VASP, in r²SCAN+rVV10, r²SCAN, PBEsol and the LDA, with Bader's charges by critic2, 2 runs (24 atoms): 229 to 332 s each on 8 vCPUs (AMD EPYC, Intel Xeon).", "a crystal's one-shot HSE06 single point in VASP, after one in r²SCAN+rVV10, 3 runs (24 atoms): 238 to 367 s each on 16 vCPUs (AMD EPYC).", "a crystal's single points in VASP, in r²SCAN+rVV10, r²SCAN, PBEsol and the LDA, with Bader's charges by critic2, 2 runs (12 to 24 atoms): 176 to 325 s each on 16 vCPUs (AMD EPYC).", "a crystal's one-shot HSE06 single point in VASP, after one in r²SCAN+rVV10 (12 atoms): 135 s on 8 vCPUs (AMD EPYC).", "a crystal's r²SCAN+rVV10 relaxation in VASP, with steps from PET-MAD, 6 runs (12 atoms): 264 to 519 s each on 8 vCPUs (AMD EPYC)."]}